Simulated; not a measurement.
{"formula": "Ta3Fe", "space_group": "Pm-3n", "property": "magnetic moments under pressure", "method": {"name": "r²SCAN, from cells of slightly less and more volume with the shape and atoms relaxed, at 0 K", "program": "dft", "known_error": "In our tests of r²SCAN on three strongly magnetic metals, the net moment's fall with pressure was within 12% of the measured one in two of them, but three times too small in YFe₂, and in 29 crystals whose d ln m/d ln V was 1 or more, another meta-GGA found no magnetic order in half, and typically differed by a factor of two in the rest."}, "notes": ["The values leave out spin–orbit coupling.", "The remaining notes are on the crystal's structure and ground state.", "r²SCAN puts the magnetic metals Cr, Fe and Co too low in energy beside many of their compounds, so one that has been made can seem unstable, most of all where that element is among its competing phases.", "r²SCAN can give a metal moments that are too large, or that the real one lacks, and can choose the wrong order."], "caution": "The crystal's structure or ground state is in some doubt; see the notes after the results.", "structure": {"cell": {"a": 5.088}, "sites": [["Ta", "6c", 0.25, 0, 0.5], ["Fe", "2a", 0, 0, 0]], "relaxed_in": "r²SCAN", "starting_structure": "a calculated one from the Alexandria database"}, "values": {"log_moment_slope_with_log_volume": 2.13, "hydrostatic_bulk_modulus_GPa": 193}, "ground_state": {"method": "r²SCAN", "program": "dft", "energy_above_hull_meV_per_atom": 65, "magnetic_order": "antiferromagnetic"}, "notes_on_the_results": {"notes": ["With 2% less and more volume (steps of 0.02 in ln V), and the shape and atoms relaxed, in the same magnetic order, the pressure changes by +4.02 and −3.71 GPa, which is a bulk modulus of 193 GPa.", "The integral of the spin density's size, which is 0.73 μB per atom, changes by −4.39% when squeezed and by +4.11% when stretched, so d ln m/d ln V is 2.13.", "The remaining notes are on the crystal's structure and ground state.", "Another structure of this formula, one from Alexandria in space group P4/mmm, lies 21 meV per atom below the crystal."]}, "run_times": {"this_property": ["r²SCAN relaxation in a fixed cell, 3 runs (16 atoms, 7×7×7 k-mesh, spin-polarised, 1 step): 12 to 24 s each on 16 vCPUs, summing to 50 s."]}}